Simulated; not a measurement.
{"material": "amorphous SiO₂/largely crystalline HfO₂ with an oxide layer of 75% Ce and 25% Tc", "family": "dipole layers between amorphous silica and largely crystalline hafnia", "design": {"dopant": "Ce", "codopant": "Tc", "share": 25}, "added_cations_1e14_per_cm2": {"Ce": 5.44, "Tc": 1.81}, "method": "Learned potentials made this structure. NEP89 quenched the two films, and PET-MAD relaxed them, and then, with every mass set to 25 u, melted the middle of the stack at 5000 K, held it at 3200 K for 4.5 ps, cooled it to 1400 K in 9 ps and then to 100 K, and relaxed it. r²SCAN at 500 eV (PAW, Γ point, dipole correction) then relaxed it for up to 12 steps, towards 0.12 eV/Å. Atoms tagged 0 stayed where the potentials put them, and those tagged 2 moved as one body. The undoped stacks' and crystalline oxides' values were calculated beforehand in the DFT code, with the same PAW files. A threshold shift is the vacuum step of a blank, which is the same stack with a layer of HfO₂, less this stack's. In trials with Tc alone, no chain of bonds joined the silica to the hafnia in 8 of 11 cells. The shift of such a cell is that of two separate faces with the oxide between them, and not of a bonded gate stack.", "check_against_measurements": "This method missed its check: for six elements, differences between mean shifts were 0.32 V off, where 0.25 was allowed and predicting no change gives 0.44. That supports a large change's direction, and not its size. The other quantities are unchecked. No measured shift was compared for Ce. No measured shift was compared for Tc.", "limits": "There is no silicon channel, gate metal or fixed charge, and the layer was put at the interface by hand. The potentials have no explicit long-range electrostatics. PET-MAD's energies favour large dipoles more than r²SCAN's do, so it probably exaggerates differences between layers. The slab's free faces can set its gap. The melt's height is fixed by an assumed volume for each oxide, which the added thickness mostly repeats.", "note": "This is one small glass. Its step scatters from glass to glass by 0.6 to 1.2 V, depending on the layer, so only the mean of many is a prediction. A state's shares are as the DFT code divides it among the atoms, and another division would give other shares.", "zero_of_the_shifts": "The blank only adds HfO₂ to HfO₂, which should shift nothing, yet its vacuum step lies 0.26 ± 0.05 V from that of the stack with no layer, for an unknown cause. So the zero of these shifts is unsure by about that much, and those from the blank were mostly more negative than the measured ones.", "threshold_shift_of_all_cells_V": {"mean": -0.52, "standard_error": 0.061, "cells": 114, "mean_from_the_stack_with_no_layer": -0.253}, "r2SCAN": {"vacuum_step_hafnia_less_silica_eV": 0.101, "slab_gap_eV": 0.502, "highest_filled_state_shares": {"O": 0.94, "Si": 0.0, "Hf": 0.05, "Ce": 0.0, "Tc": 0.0}, "lowest_empty_state_shares": {"O": 0.24, "Si": 0.0, "Hf": 0.01, "Ce": 0.51, "Tc": 0.24}, "threshold_shift_V": -2.029, "largest_force_left_eV_per_angstrom": 0.112, "dopants": {"Ce": {"effective_coordination_number": 5.14, "oxygen_bond_angstrom": 2.227, "share_of_its_oxygens_on_Si": 0.33, "share_of_its_oxygens_on_Hf": 0.63}, "Tc": {"effective_coordination_number": 4.36, "oxygen_bond_angstrom": 1.764, "share_of_its_oxygens_on_Si": 0.1, "share_of_its_oxygens_on_Hf": 0.5}}, "Si_O_Si_bridges": 40, "oxygens_on_one_Si": 16, "O_O_bonds": 0}, "structure_from_the_learned_potentials": {"cell_angstrom": [10.5, 10.5, 30.0], "elements": "O O O O Si O O Si Si Si O O Si O O O O Si Si O O O O O Si Si O Si O O O O O Si Si Si O Si Si Si Si O O O O O O Si O O O O O O O O O O Si Si Si O O Si O O Si O O O Si O O O O O Hf O O Hf O O O O Hf O O O O O O O Hf O Hf O Hf O O Hf O O Hf Hf Hf Hf O Hf Hf O O Hf O O Hf O O O O O O Hf Hf O Hf O O O O O Hf Hf Hf O O Hf O Hf O O Hf O O O O O O Ce O O O O O Ce Ce Tc Ce O O Tc Ce O O O O O Ce O O O O", "tags": "101101000001100010010001011001010111111110001101100101011110111010010001211112222122122111112211122211121112211212122121211121121212222212211222111111111111111111111111111", "positions_angstrom": [[3.002, 3.703, 16.234], [8.428, 9.501, 7.401], [1.148, 2.503, 9.693], [9.12, 4.93, 13.043], [6.46, 1.243, 5.924], [0.912, 8.452, 12.367], [7.334, 5.438, 5.641], [0.918, 10.482, 6.439], [5.293, 10.36, 8.169], [8.407, 6.592, 6.1], [3.147, 2.494, 6.008], [7.375, 5.066, 11.085], [2.055, 8.301, 11.181], [2.041, 4.934, 5.978], [6.105, 4.55, 7.891], [6.341, 0.931, 7.517], [5.225, 0.074, 9.755], [0.314, 2.493, 8.251], [7.405, 8.448, 8.097], [10.198, 7.836, 9.374], [0.814, 1.424, 7.161], [8.409, 8.034, 5.269], [5.873, 8.886, 7.708], [4.893, 5.164, 10.192], [0.693, 5.272, 6.845], [7.424, 8.126, 11.138], [7.485, 1.3, 10.22], [3.574, 0.929, 6.053], [9.287, 2.164, 8.644], [5.222, 2.694, 9.698], [3.861, 0.274, 7.528], [7.452, 9.502, 11.989], [2.281, 0.068, 5.541], [0.365, 9.287, 9.144], [8.645, 8.075, 15.449], [8.233, 2.494, 17.006], [5.409, 5.655, 12.929], [0.554, 6.468, 9.607], [9.052, 1.3, 9.97], [8.852, 5.597, 11.597], [6.609, 0.068, 12.94], [7.872, 6.982, 7.592], [10.147, 10.115, 5.49], [5.003, 0.852, 5.254], [8.64, 7.233, 11.708], [9.797, 10.363, 9.753], [0.218, 3.897, 7.51], [5.904, 1.412, 10.396], [3.442, 8.819, 11.807], [9.927, 5.966, 6.074], [1.153, 6.205, 8.073], [1.853, 6.801, 10.547], [7.592, 0.254, 5.264], [5.664, 1.153, 12.007], [3.555, 4.084, 8.018], [2.911, 6.917, 13.493], [7.706, 9.001, 16.334], [6.026, 7.348, 11.181], [0.928, 2.242, 11.364], [6.264, 4.364, 6.259], [5.88, 5.718, 11.386], [1.727, 9.342, 9.988], [10.034, 5.445, 10.414], [4.898, 4.13, 8.932], [9.756, 1.892, 11.325], [6.743, 2.852, 5.81], [3.355, 4.049, 6.392], [1.376, 3.216, 12.529], [0.94, 9.397, 7.643], [4.732, 4.597, 5.704], [8.635, 9.6, 5.792], [7.614, 8.628, 9.643], [4.6, 9.559, 22.93], [2.038, 9.439, 14.419], [9.459, 6.982, 16.374], [6.212, 10.231, 18.954], [4.391, 0.736, 19.285], [7.369, 0.812, 24.69], [2.071, 9.557, 22.724], [0.829, 2.559, 24.312], [7.369, 7.815, 24.701], [8.704, 7.874, 21.182], [7.369, 4.308, 24.696], [4.926, 4.313, 24.738], [6.235, 10.201, 16.945], [4.925, 7.807, 24.741], [4.604, 2.561, 22.925], [10.468, 1.251, 14.238], [8.225, 0.893, 21.026], [7.772, 7.015, 14.548], [3.332, 4.198, 21.071], [1.515, 0.76, 11.803], [6.074, 2.56, 24.319], [9.847, 9.558, 22.933], [7.497, 2.771, 20.485], [1.589, 0.966, 16.929], [1.855, 2.464, 20.614], [4.927, 0.812, 24.741], [7.32, 6.068, 22.741], [6.072, 9.559, 24.322], [9.674, 1.733, 16.922], [6.312, 7.889, 20.367], [2.107, 5.522, 16.823], [0.824, 6.06, 24.315], [2.022, 9.374, 20.616], [7.593, 9.424, 20.472], [8.063, 2.818, 18.593], [3.486, 7.809, 23.21], [6.068, 6.06, 24.322], [6.182, 4.708, 20.12], [3.254, 0.696, 21.086], [8.733, 7.811, 23.223], [5.564, 2.211, 20.068], [7.319, 9.561, 22.737], [7.425, 6.258, 20.556], [4.603, 6.061, 22.922], [10.181, 4.313, 24.743], [3.061, 1.312, 14.498], [2.122, 7.812, 24.688], [7.854, 0.745, 13.647], [9.849, 6.063, 22.929], [4.512, 3.979, 19.437], [9.204, 5.284, 15.034], [3.148, 2.405, 19.078], [3.489, 4.31, 23.207], [8.473, 6.452, 18.922], [0.826, 4.083, 20.301], [2.076, 2.562, 22.724], [9.002, 9.532, 18.928], [2.122, 4.306, 24.681], [9.924, 7.628, 18.418], [3.491, 0.81, 23.207], [8.737, 4.312, 23.222], [10.182, 0.811, 24.741], [9.852, 2.563, 22.929], [0.827, 9.557, 24.314], [0.677, 8.001, 20.074], [8.739, 0.811, 23.219], [2.122, 0.807, 24.678], [4.408, 0.596, 17.239], [10.431, 0.38, 18.157], [2.073, 6.066, 22.728], [10.18, 7.808, 24.746], [7.324, 2.565, 22.735], [7.087, 1.426, 16.562], [5.304, 3.525, 17.465], [0.251, 6.569, 14.083], [1.343, 2.504, 15.107], [0.552, 4.62, 15.742], [5.464, 9.754, 13.721], [3.288, 5.351, 18.535], [3.094, 9.631, 18.946], [8.36, 3.798, 16.015], [2.734, 9.72, 16.677], [1.799, 5.972, 20.342], [1.549, 7.684, 14.132], [3.406, 0.214, 12.844], [0.817, 0.799, 19.938], [6.155, 5.338, 15.741], [4.865, 4.161, 15.909], [5.399, 7.208, 14.542], [8.513, 4.362, 21.16], [0.851, 6.171, 18.253], [5.169, 3.084, 14.679], [3.872, 5.806, 15.618], [1.948, 7.397, 15.927], [9.798, 10.359, 12.998], [0.629, 9.154, 17.479], [9.709, 8.934, 14.58], [4.884, 8.655, 16.108], [3.109, 7.777, 21.09]]}, "structure_after_r2SCAN": {"cell_angstrom": [10.5, 10.5, 30.0], "elements": "O O O O Si O O Si Si Si O O Si O O O O Si Si O O O O O Si Si O Si O O O O O Si Si Si O Si Si Si Si O O O O O O Si O O O O O O O O O O Si Si Si O O Si O O Si O O O Si O O O O O Hf O O Hf O O O O Hf O O O O O O O Hf O Hf O Hf O O Hf O O Hf Hf Hf Hf O Hf Hf O O Hf O O Hf O O O O O O Hf Hf O Hf O O O O O Hf Hf Hf O O Hf O Hf O O Hf O O O O O O Ce O O O O O Ce Ce Tc Ce O O Tc Ce O O O O O Ce O O O O", "tags": "101101000001100010010001011001010111111110001101100101011110111010010001211112222122122111112211122211121112211212122121211121121212222212211222111111111111111111111111111", "positions_angstrom": [[2.854, 3.611, 16.019], [8.428, 9.501, 7.401], [1.163, 2.533, 9.671], [9.049, 4.799, 12.845], [6.46, 1.243, 5.924], [0.873, 8.376, 12.17], [7.334, 5.438, 5.641], [0.918, 10.482, 6.439], [5.293, 10.36, 8.169], [8.407, 6.592, 6.1], [3.147, 2.494, 6.008], [7.323, 5.085, 10.922], [2.151, 8.29, 11.109], [2.041, 4.934, 5.978], [6.105, 4.55, 7.891], [6.341, 0.931, 7.517], [5.223, 0.079, 9.751], [0.314, 2.493, 8.251], [7.405, 8.448, 8.097], [10.241, 7.858, 9.405], [0.814, 1.424, 7.161], [8.409, 8.034, 5.269], [5.873, 8.886, 7.708], [4.807, 5.166, 10.16], [0.693, 5.272, 6.845], [7.321, 8.135, 11.138], [7.503, 1.223, 10.228], [3.574, 0.929, 6.053], [9.287, 2.164, 8.644], [5.26, 2.7, 9.68], [3.861, 0.274, 7.528], [7.217, 9.417, 12.12], [2.281, 0.068, 5.541], [0.422, 9.293, 9.154], [8.444, 7.928, 15.167], [8.1, 2.37, 16.676], [5.362, 5.562, 12.835], [0.588, 6.478, 9.597], [9.065, 1.296, 9.959], [8.798, 5.591, 11.468], [6.621, 0.228, 12.977], [7.872, 6.982, 7.592], [10.147, 10.115, 5.49], [5.003, 0.852, 5.254], [8.567, 7.226, 11.632], [9.848, 10.364, 9.779], [0.218, 3.897, 7.51], [5.919, 1.41, 10.378], [3.482, 8.808, 11.846], [9.927, 5.966, 6.074], [1.153, 6.205, 8.073], [1.94, 6.789, 10.474], [7.592, 0.254, 5.264], [5.639, 1.191, 11.978], [3.555, 4.084, 8.018], [2.759, 6.719, 13.284], [7.282, 8.716, 15.92], [5.943, 7.323, 11.12], [0.946, 2.229, 11.329], [6.264, 4.364, 6.259], [5.836, 5.696, 11.31], [1.832, 9.335, 9.922], [10.036, 5.461, 10.353], [4.898, 4.13, 8.932], [9.78, 1.906, 11.291], [6.743, 2.852, 5.81], [3.355, 4.049, 6.392], [1.377, 3.153, 12.539], [0.94, 9.397, 7.643], [4.732, 4.597, 5.704], [8.635, 9.6, 5.792], [7.584, 8.682, 9.658], [4.446, 9.464, 22.584], [1.932, 9.301, 14.18], [9.303, 6.925, 16.126], [6.043, 10.118, 18.504], [4.272, 0.628, 18.95], [7.215, 0.718, 24.344], [1.917, 9.462, 22.378], [0.675, 2.464, 23.966], [7.214, 7.72, 24.355], [8.541, 7.8, 20.799], [7.214, 4.213, 24.35], [4.771, 4.218, 24.392], [5.974, 10.163, 16.443], [4.771, 7.712, 24.395], [4.45, 2.466, 22.579], [10.607, 0.962, 14.056], [8.075, 0.781, 20.678], [7.679, 6.793, 14.26], [3.176, 4.097, 20.744], [1.568, 0.744, 11.668], [5.92, 2.465, 23.973], [9.693, 9.464, 22.587], [7.359, 2.655, 20.174], [1.405, 0.989, 16.844], [1.715, 2.369, 20.28], [4.773, 0.717, 24.395], [7.166, 5.973, 22.395], [5.918, 9.464, 23.976], [9.56, 1.651, 16.518], [6.132, 7.77, 20.014], [1.98, 5.451, 16.61], [0.67, 5.965, 23.969], [1.866, 9.304, 20.297], [7.374, 9.322, 20.123], [7.978, 2.591, 18.274], [3.332, 7.714, 22.864], [5.914, 5.965, 23.976], [6.06, 4.593, 19.749], [3.124, 0.59, 20.736], [8.579, 7.716, 22.877], [5.429, 2.098, 19.754], [7.164, 9.466, 22.391], [7.273, 6.149, 20.222], [4.449, 5.966, 22.576], [10.027, 4.218, 24.397], [2.891, 1.134, 14.56], [1.968, 7.718, 24.342], [7.988, 0.907, 13.362], [9.695, 5.968, 22.583], [4.37, 3.861, 19.15], [9.056, 5.186, 14.819], [3.018, 2.302, 18.751], [3.335, 4.216, 22.861], [8.342, 6.3, 18.584], [0.704, 3.967, 19.887], [1.921, 2.467, 22.378], [8.778, 9.434, 18.558], [1.968, 4.212, 24.335], [9.746, 7.56, 18.188], [3.337, 0.715, 22.861], [8.583, 4.217, 22.876], [10.028, 0.716, 24.395], [9.697, 2.468, 22.583], [0.673, 9.462, 23.968], [0.513, 7.933, 19.796], [8.585, 0.716, 22.873], [1.968, 0.712, 24.332], [4.211, 0.54, 16.9], [10.186, 0.329, 17.915], [1.919, 5.971, 22.382], [10.026, 7.713, 24.399], [7.17, 2.47, 22.389], [6.98, 1.312, 16.176], [5.186, 3.333, 17.183], [0.111, 6.484, 13.805], [1.114, 2.421, 15.103], [0.404, 4.565, 15.549], [5.546, 10.218, 14.056], [3.176, 5.273, 18.256], [2.946, 9.533, 18.615], [8.184, 3.697, 15.731], [2.494, 9.698, 16.427], [1.665, 5.894, 20.063], [1.439, 7.548, 13.912], [3.375, 0.281, 12.858], [0.642, 0.686, 19.662], [6.021, 5.24, 15.597], [4.703, 4.063, 15.689], [5.313, 7.102, 14.453], [8.371, 4.259, 20.809], [0.738, 6.153, 17.974], [4.974, 3.044, 14.399], [3.735, 5.734, 15.401], [1.755, 7.315, 15.68], [9.781, 10.254, 12.766], [0.42, 9.139, 17.195], [9.464, 8.853, 14.331], [4.532, 8.514, 15.803], [2.95, 7.69, 20.738]]}, "run_times": ["melt and quench of 2 cells with the learned potential PET-MAD, 64 runs (171 atoms): 2,659 to 7,281 s each on 4 vCPUs (AMD EPYC, Intel Xeon).", "r²SCAN relaxation, 127 runs (171 atoms): 703 to 15,956 s each on 16 vCPUs (AMD EPYC, Intel Xeon).", "HSE06 single point, 4 runs (171 atoms): 905 to 3,491 s each on 16 vCPUs (AMD EPYC, Intel Xeon).", "r²SCAN relaxation, with no result as it passed its time limit: 21,604 s on 16 vCPUs (AMD EPYC)."]}